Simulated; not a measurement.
{"material": "amorphous B₀.₇Sc₀.₃O₀.₉₁N₀.₃₉ on 4H-SiC", "family": "amorphous insulators on GaN and silicon carbide", "design": {"channel": "4H-SiC", "host": "B", "guest": "Sc", "share": 0.3, "nitrogen": 0.3}, "what": "one periodic stack of amorphous B₀.₇Sc₀.₃O₀.₉₁N₀.₃₉ and 4H-SiC(0001), with two interfaces", "formula": "Sc16B38C120H24N24O57Si120", "method": "Quenched from the melt with the learned potential PET-MAD, and partly relaxed in r²SCAN with the channel's inner planes held. The barriers use this stack's line-up, HSE06 edges for the channel, and dielectric-dependent PBE0 edges for the vibrating glass. The channel is two mirrored halves, whose backs are capped with hydrogen and face each other across a gap.", "check_against_measurements": {"summary": "Barriers for holes were compared with 18 photoemission values from three groups, mostly of simple oxides on GaN. A change of insulator within one group's values was 0.63 eV off, against 1.03 eV for predicting no change, but among the metal oxides alone it was hardly better than predicting no change. Barriers for electrons failed the same check (1.6 eV off, no better than no change), and oxynitrides, the interface's own dipole and the other properties are unchecked.", "properties": {"barrier for holes": {"bar": "missed, with an error in a change of 0.63 eV, where 0.5 was allowed and predicting no change gives 1.03", "least_change_taken_as_resolved": "0.65 eV"}}, "failed": {"barrier for electrons": "an error in a change of 1.63 eV, against a bar of 0.50 and 1.60 for predicting no change"}}, "known_limit": "Against 12 measured cases on GaN and SiC, ten of this method's conduction edges were within about 0.8 eV, as often high as low. MgO's was about 3 eV too low, and that of an oxide of Al and Ti 1.5 eV too high. So a change in the barrier for electrons between insulators was no better than predicting none.", "caveats": ["By our own rule, a cell is partly crystallised if its cations' strongest Bragg peak is over half a perfect crystal's. Glassy ones have 0.15 to 0.4 of it, and some lie between.", "The hybrid's gaps of these glasses can miss those of real films by about 2 eV either way. Silica's is 9.9 eV against a measured 8.9 (Afanas'ev and Stesmans, 2000), and MgO's barriers on GaN are 2.3 eV for holes and 0.1 for electrons, against a measured 1.2 and 2.8 (Supardan and colleagues, 2019)."], "quench_ps": 13.8, "partly_crystallised": false, "strongest_bragg_peak_of_the_cations": 0.116, "barriers_ev": {"electrons": 1.993, "holes": 1.044}, "r2scan_gap_at_one_k_point_ev": 1.523, "largest_force_left_ev_angstrom": 0.24, "structure_from_learned_potential": {"lattice_angstrom": [[9.228, 5.328, 0.0], [-9.228, 5.328, 0.0], [0.0, 0.0, 47.028]], "sites_fractional": [["Si", 0.9979, 0.5002, 0.5838], ["Si", 0.1705, 0.8405, 0.5831], ["Si", 0.0021, 0.9981, 0.5795], ["Si", 0.1668, 0.3326, 0.583], ["Si", 0.3313, 0.6671, 0.5833], ["Si", 0.3277, 0.1641, 0.5821], ["Si", 0.5048, 0.4988, 0.5866], ["Si", 0.6655, 0.8334, 0.583], ["Si", 0.4946, 0.9978, 0.5807], ["Si", 0.6644, 0.333, 0.5816], ["Si", 0.8389, 0.6669, 0.5833], ["Si", 0.8371, 0.1663, 0.5831], ["C", 0.1652, 0.6687, 0.5703], ["C", 0.3331, 0.0027, 0.5676], ["C", 0.1658, 0.1687, 0.5681], ["C", 0.337, 0.5002, 0.5714], ["C", 0.4992, 0.8323, 0.5693], ["C", 0.4974, 0.3325, 0.5703], ["C", 0.6683, 0.6664, 0.5714], ["C", 0.8331, 0.999, 0.5696], ["C", 0.6678, 0.1658, 0.5705], ["C", 0.8318, 0.4979, 0.5691], ["C", 0.0021, 0.8323, 0.5684], ["C", 0.0011, 0.335, 0.5699], ["Si", 0.1661, 0.6672, 0.5297], ["Si", 0.3328, 0.0003, 0.5284], ["Si", 0.1669, 0.1675, 0.5286], ["Si", 0.3346, 0.5, 0.5301], ["Si", 0.4995, 0.8325, 0.5291], ["Si", 0.4992, 0.3336, 0.5295], ["Si", 0.6664, 0.6661, 0.5301], ["Si", 0.8329, 0.9997, 0.5291], ["Si", 0.6671, 0.1668, 0.5293], ["Si", 0.8333, 0.4998, 0.5292], ["Si", 0.0006, 0.8325, 0.5288], ["Si", 0.0004, 0.334, 0.5295], ["C", 0.1667, 0.5, 0.5159], ["C", 0.3333, 0.8333, 0.5159], ["C", 0.1667, 1.0, 0.5159], ["C", 0.3333, 0.3333, 0.5159], ["C", 0.5, 0.6667, 0.5159], ["C", 0.5, 0.1667, 0.5159], ["C", 0.6667, 0.5, 0.5159], ["C", 0.8333, 0.8333, 0.5159], ["C", 0.6667, 1.0, 0.5159], ["C", 0.8333, 0.3333, 0.5159], ["C", 0.0, 0.6667, 0.5159], ["C", 0.0, 0.1667, 0.5159], ["Si", 0.1667, 0.5, 0.4756], ["Si", 0.3333, 0.8333, 0.4756], ["Si", 0.1667, 1.0, 0.4756], ["Si", 0.3333, 0.3333, 0.4756], ["Si", 0.5, 0.6667, 0.4756], ["Si", 0.5, 0.1667, 0.4756], ["Si", 0.6667, 0.5, 0.4756], ["Si", 0.8333, 0.8333, 0.4756], ["Si", 0.6667, 1.0, 0.4756], ["Si", 0.8333, 0.3333, 0.4756], ["Si", 0.0, 0.6667, 0.4756], ["Si", 0.0, 0.1667, 0.4756], ["C", 0.1667, 0.6667, 0.4622], ["C", 0.3333, 0.0, 0.4622], ["C", 0.1667, 0.1667, 0.4622], ["C", 0.3333, 0.5, 0.4622], ["C", 0.5, 0.8333, 0.4622], ["C", 0.5, 0.3333, 0.4622], ["C", 0.6667, 0.6667, 0.4622], ["C", 0.8333, 0.0, 0.4622], ["C", 0.6667, 0.1667, 0.4622], ["C", 0.8333, 0.5, 0.4622], ["C", 0.0, 0.8333, 0.4622], ["C", 0.0, 0.3333, 0.4622], ["Si", 0.1667, 0.6667, 0.4221], ["Si", 0.3333, 0.0, 0.4221], ["Si", 0.1667, 0.1667, 0.4221], ["Si", 0.3333, 0.5, 0.4221], ["Si", 0.5, 0.8333, 0.4221], ["Si", 0.5, 0.3333, 0.4221], ["Si", 0.6667, 0.6667, 0.4221], ["Si", 0.8333, 0.0, 0.4221], ["Si", 0.6667, 0.1667, 0.4221], ["Si", 0.8333, 0.5, 0.4221], ["Si", 0.0, 0.8333, 0.4221], ["Si", 0.0, 0.3333, 0.4221], ["C", 1.0, 0.5, 0.4088], ["C", 0.1667, 0.8333, 0.4088], ["C", 0.0, 0.0, 0.4088], ["C", 0.1667, 0.3333, 0.4088], ["C", 0.3333, 0.6667, 0.4088], ["C", 0.3333, 0.1667, 0.4088], ["C", 0.5, 0.5, 0.4088], ["C", 0.6667, 0.8333, 0.4088], ["C", 0.5, 1.0, 0.4088], ["C", 0.6667, 0.3333, 0.4088], ["C", 0.8333, 0.6667, 0.4088], ["C", 0.8333, 0.1667, 0.4088], ["Si", 1.0, 0.5, 0.3686], ["Si", 0.1667, 0.8333, 0.3686], ["Si", 0.0, 0.0, 0.3686], ["Si", 0.1667, 0.3333, 0.3686], ["Si", 0.3333, 0.6667, 0.3686], ["Si", 0.3333, 0.1667, 0.3686], ["Si", 0.5, 0.5, 0.3686], ["Si", 0.6667, 0.8333, 0.3686], ["Si", 0.5, 1.0, 0.3686], ["Si", 0.6667, 0.3333, 0.3686], ["Si", 0.8333, 0.6667, 0.3686], ["Si", 0.8333, 0.1667, 0.3686], ["C", 0.1667, 0.6667, 0.3552], ["C", 0.3333, 0.0, 0.3552], ["C", 0.1667, 0.1667, 0.3552], ["C", 0.3333, 0.5, 0.3552], ["C", 0.5, 0.8333, 0.3552], ["C", 0.5, 0.3333, 0.3552], ["C", 0.6667, 0.6667, 0.3552], ["C", 0.8333, 0.0, 0.3552], ["C", 0.6667, 0.1667, 0.3552], ["C", 0.8333, 0.5, 0.3552], ["C", 0.0, 0.8333, 0.3552], ["C", 0.0, 0.3333, 0.3552], ["H", 0.1667, 0.6667, 0.3324], ["H", 0.3333, 0.0, 0.3324], ["H", 0.1667, 0.1667, 0.3324], ["H", 0.3333, 0.5, 0.3324], ["H", 0.5, 0.8333, 0.3324], ["H", 0.5, 0.3333, 0.3324], ["H", 0.6667, 0.6667, 0.3324], ["H", 0.8333, 0.0, 0.3324], ["H", 0.6667, 0.1667, 0.3324], ["H", 0.8333, 0.5, 0.3324], ["H", 0.0, 0.8333, 0.3324], ["H", 0.0, 0.3333, 0.3324], ["Si", 0.9986, 0.5006, 0.0069], ["Si", 0.1605, 0.8387, 0.0005], ["Si", 0.9961, 0.0052, 0.0025], ["Si", 0.1637, 0.3247, 0.9978], ["Si", 0.3341, 0.6677, 0.9999], ["Si", 0.3399, 0.1727, 0.9991], ["Si", 0.5001, 0.5012, 0.0005], ["Si", 0.6729, 0.836, 0.0011], ["Si", 0.5004, 0.0021, 0.999], ["Si", 0.6676, 0.3379, 0.998], ["Si", 0.8414, 0.6756, 0.0011], ["Si", 0.8217, 0.1627, 0.0006], ["C", 0.1664, 0.6699, 0.0125], ["C", 0.333, 1.0, 0.0122], ["C", 0.1684, 0.1671, 0.0138], ["C", 0.3286, 0.4975, 0.012], ["C", 0.5016, 0.8337, 0.0124], ["C", 0.5035, 0.3379, 0.0135], ["C", 0.6682, 0.6673, 0.0134], ["C", 0.8299, 0.0032, 0.0153], ["C", 0.6623, 0.1697, 0.0136], ["C", 0.8336, 0.5028, 0.0137], ["C", 0.0006, 0.8401, 0.0155], ["C", 0.9972, 0.3308, 0.0112], ["Si", 0.1671, 0.6679, 0.0541], ["Si", 0.3334, 0.0006, 0.053], ["Si", 0.1678, 0.167, 0.0535], ["Si", 0.3325, 0.4989, 0.053], ["Si", 0.5007, 0.8336, 0.0533], ["Si", 0.5006, 0.3338, 0.0534], ["Si", 0.6668, 0.6668, 0.0537], ["Si", 0.8322, 0.0003, 0.0545], ["Si", 0.665, 0.1669, 0.0535], ["Si", 0.8325, 0.5001, 0.0543], ["Si", 0.0005, 0.8352, 0.0545], ["Si", 0.9996, 0.3319, 0.0537], ["C", 0.1667, 0.5, 0.0668], ["C", 0.3333, 0.8333, 0.0668], ["C", 0.1667, 1.0, 0.0668], ["C", 0.3333, 0.3333, 0.0668], ["C", 0.5, 0.6667, 0.0668], ["C", 0.5, 0.1667, 0.0668], ["C", 0.6667, 0.5, 0.0668], ["C", 0.8333, 0.8333, 0.0668], ["C", 0.6667, 1.0, 0.0668], ["C", 0.8333, 0.3333, 0.0668], ["C", 0.0, 0.6667, 0.0668], ["C", 0.0, 0.1667, 0.0668], ["Si", 0.1667, 0.5, 0.1071], ["Si", 0.3333, 0.8333, 0.1071], ["Si", 0.1667, 1.0, 0.1071], ["Si", 0.3333, 0.3333, 0.1071], ["Si", 0.5, 0.6667, 0.1071], ["Si", 0.5, 0.1667, 0.1071], ["Si", 0.6667, 0.5, 0.1071], ["Si", 0.8333, 0.8333, 0.1071], ["Si", 0.6667, 1.0, 0.1071], ["Si", 0.8333, 0.3333, 0.1071], ["Si", 0.0, 0.6667, 0.1071], ["Si", 0.0, 0.1667, 0.1071], ["C", 0.1667, 0.6667, 0.1205], ["C", 0.3333, 0.0, 0.1205], ["C", 0.1667, 0.1667, 0.1205], ["C", 0.3333, 0.5, 0.1205], ["C", 0.5, 0.8333, 0.1205], ["C", 0.5, 0.3333, 0.1205], ["C", 0.6667, 0.6667, 0.1205], ["C", 0.8333, 0.0, 0.1205], ["C", 0.6667, 0.1667, 0.1205], ["C", 0.8333, 0.5, 0.1205], ["C", 0.0, 0.8333, 0.1205], ["C", 0.0, 0.3333, 0.1205], ["Si", 0.1667, 0.6667, 0.1606], ["Si", 0.3333, 0.0, 0.1606], ["Si", 0.1667, 0.1667, 0.1606], ["Si", 0.3333, 0.5, 0.1606], ["Si", 0.5, 0.8333, 0.1606], ["Si", 0.5, 0.3333, 0.1606], ["Si", 0.6667, 0.6667, 0.1606], ["Si", 0.8333, 0.0, 0.1606], ["Si", 0.6667, 0.1667, 0.1606], ["Si", 0.8333, 0.5, 0.1606], ["Si", 0.0, 0.8333, 0.1606], ["Si", 0.0, 0.3333, 0.1606], ["C", 1.0, 0.5, 0.1739], ["C", 0.1667, 0.8333, 0.1739], ["C", 0.0, 0.0, 0.1739], ["C", 0.1667, 0.3333, 0.1739], ["C", 0.3333, 0.6667, 0.1739], ["C", 0.3333, 0.1667, 0.1739], ["C", 0.5, 0.5, 0.1739], ["C", 0.6667, 0.8333, 0.1739], ["C", 0.5, 1.0, 0.1739], ["C", 0.6667, 0.3333, 0.1739], ["C", 0.8333, 0.6667, 0.1739], ["C", 0.8333, 0.1667, 0.1739], ["Si", 1.0, 0.5, 0.2142], ["Si", 0.1667, 0.8333, 0.2142], ["Si", 0.0, 0.0, 0.2142], ["Si", 0.1667, 0.3333, 0.2142], ["Si", 0.3333, 0.6667, 0.2142], ["Si", 0.3333, 0.1667, 0.2142], ["Si", 0.5, 0.5, 0.2142], ["Si", 0.6667, 0.8333, 0.2142], ["Si", 0.5, 1.0, 0.2142], ["Si", 0.6667, 0.3333, 0.2142], ["Si", 0.8333, 0.6667, 0.2142], ["Si", 0.8333, 0.1667, 0.2142], ["C", 0.1667, 0.6667, 0.2276], ["C", 0.3333, 0.0, 0.2276], ["C", 0.1667, 0.1667, 0.2276], ["C", 0.3333, 0.5, 0.2276], ["C", 0.5, 0.8333, 0.2276], ["C", 0.5, 0.3333, 0.2276], ["C", 0.6667, 0.6667, 0.2276], ["C", 0.8333, 0.0, 0.2276], ["C", 0.6667, 0.1667, 0.2276], ["C", 0.8333, 0.5, 0.2276], ["C", 0.0, 0.8333, 0.2276], ["C", 0.0, 0.3333, 0.2276], ["H", 0.1667, 0.6667, 0.2503], ["H", 0.3333, 0.0, 0.2503], ["H", 0.1667, 0.1667, 0.2503], ["H", 0.3333, 0.5, 0.2503], ["H", 0.5, 0.8333, 0.2503], ["H", 0.5, 0.3333, 0.2503], ["H", 0.6667, 0.6667, 0.2503], ["H", 0.8333, 0.0, 0.2503], ["H", 0.6667, 0.1667, 0.2503], ["H", 0.8333, 0.5, 0.2503], ["H", 0.0, 0.8333, 0.2503], ["H", 0.0, 0.3333, 0.2503], ["B", 0.536, 0.3207, 0.8438], ["B", 0.0024, 0.2697, 0.6946], ["O", 0.3464, 0.5802, 0.9223], ["O", 0.6723, 0.8865, 0.8236], ["Sc", 0.9044, 0.239, 0.7646], ["Sc", 0.3409, 0.3606, 0.9386], ["B", 0.3705, 0.5648, 0.8931], ["B", 0.2927, 0.0962, 0.9415], ["O", 0.3815, 0.5239, 0.6608], ["B", 0.912, 0.6957, 0.9031], ["B", 0.8945, 0.758, 0.801], ["O", 0.5992, 0.0778, 0.8556], ["B", 0.5679, 0.8635, 0.8036], ["B", 0.9508, 0.6104, 0.6307], ["Sc", 0.0277, 0.1466, 0.6465], ["O", 0.0121, 0.3283, 0.6666], ["O", 0.502, 0.5106, 0.9652], ["O", 0.1286, 0.0184, 0.6563], ["O", 0.6393, 0.629, 0.6671], ["O", 0.3417, 0.0134, 0.9276], ["N", 0.9754, 0.737, 0.7414], ["B", 0.339, 0.9225, 0.6311], ["B", 0.2254, 0.5128, 0.7652], ["B", 0.3571, 0.9272, 0.8225], ["B", 0.9326, 0.5482, 0.6794], ["O", 0.4672, 0.9835, 0.6153], ["O", 0.9952, 0.6615, 0.6603], ["O", 0.0306, 0.1563, 0.6929], ["B", 0.0966, 0.1409, 0.9519], ["O", 0.116, 0.0917, 0.8268], ["B", 0.4155, 0.9513, 0.9386], ["N", 0.362, 0.5943, 0.7576], ["Sc", 0.7541, 0.5453, 0.7507], ["N", 0.892, 0.782, 0.8308], ["O", 0.6745, 0.14, 0.9227], ["N", 0.1954, 0.8826, 0.62], ["O", 0.1357, 0.8362, 0.9658], ["O", 0.7307, 0.9333, 0.8779], ["B", 0.4305, 0.3585, 0.886], ["N", 0.1547, 0.2875, 0.9618], ["B", 0.5272, 0.9969, 0.6596], ["O", 0.6909, 0.0918, 0.7757], ["O", 0.1263, 0.9974, 0.7453], ["O", 0.3418, 0.4195, 0.8903], ["O", 0.5254, 0.3203, 0.6598], ["B", 0.0434, 0.8657, 0.758], ["B", 0.8364, 0.9506, 0.9522], ["O", 0.5066, 0.3663, 0.9102], ["O", 0.2989, 0.1472, 0.617], ["Sc", 0.927, 0.8263, 0.6508], ["O", 0.8958, 0.5512, 0.8355], ["B", 0.4793, 0.7153, 0.763], ["N", 0.5914, 0.835, 0.7735], ["Sc", 0.6863, 0.6343, 0.9415], ["O", 0.3196, 0.6645, 0.6176], ["B", 0.0019, 0.7866, 0.9517], ["O", 0.7911, 0.1453, 0.9661], ["O", 0.655, 0.7372, 0.9107], ["Sc", 0.5213, 0.8618, 0.8563], ["O", 0.6, 0.9234, 0.6594], ["O", 0.3701, 0.0543, 0.8091], ["O", 0.7876, 0.6516, 0.7855], ["O", 0.0967, 0.4428, 0.7727], ["N", 0.965, 0.1714, 0.8044], ["B", 0.1778, 0.0157, 0.6281], ["O", 0.3757, 0.9287, 0.6595], ["O", 0.3277, 0.6737, 0.9655], ["O", 0.8353, 0.9599, 0.6536], ["N", 0.003, 0.5623, 0.707], ["B", 0.0826, 0.9704, 0.9093], ["O", 0.4075, 0.6622, 0.8733], ["N", 0.6432, 0.3528, 0.8264], ["O", 0.2128, 0.2472, 0.7871], ["B", 0.4872, 0.225, 0.7305], ["Sc", 0.7708, 0.1693, 0.8813], ["N", 0.5201, 0.0106, 0.9625], ["Sc", 0.6213, 0.1447, 0.8142], ["O", 0.2831, 0.8903, 0.8475], ["B", 0.8023, 0.4107, 0.8286], ["O", 0.9308, 0.1896, 0.8542], ["B", 0.509, 0.5456, 0.6515], ["N", 0.8684, 0.6994, 0.966], ["B", 0.0108, 0.6697, 0.723], ["B", 0.9007, 0.6739, 0.847], ["O", 0.8447, 0.7924, 0.6931], ["B", 0.5461, 0.2266, 0.6764], ["B", 0.6992, 0.9107, 0.643], ["O", 0.8112, 0.4266, 0.6741], ["Sc", 0.6939, 0.3524, 0.9196], ["Sc", 0.8215, 0.3073, 0.6429], ["N", 0.8717, 0.6705, 0.6189], ["O", 0.0845, 0.9992, 0.8813], ["O", 0.6666, 0.5841, 0.7176], ["O", 0.4657, 0.2441, 0.7568], ["N", 0.3621, 0.1934, 0.9639], ["N", 0.5256, 0.4794, 0.6237], ["N", 0.1683, 0.1006, 0.929], ["B", 0.9211, 0.2348, 0.8268], ["O", 0.6523, 0.3313, 0.6177], ["O", 0.394, 0.8261, 0.9248], ["B", 0.7075, 0.9803, 0.763], ["O", 0.1573, 0.3253, 0.6185], ["Sc", 0.2051, 0.5029, 0.6426], ["O", 0.7071, 0.8457, 0.9658], ["O", 0.8382, 0.4098, 0.746], ["N", 0.9866, 0.5021, 0.6211], ["O", 0.7994, 0.5757, 0.9158], ["B", 0.359, 0.6976, 0.9373], ["B", 0.7088, 0.6642, 0.6935], ["N", 0.005, 0.8235, 0.9212], ["N", 0.5115, 0.2052, 0.7049], ["Sc", 0.2759, 0.1151, 0.7774], ["Sc", 0.2408, 0.0544, 0.853], ["O", 0.9353, 0.7007, 0.8753], ["N", 0.9733, 0.0195, 0.9664], ["O", 0.0256, 0.9975, 0.6141], ["O", 0.0259, 0.8633, 0.7867], ["N", 0.8301, 0.0143, 0.7467], ["N", 0.9624, 0.3109, 0.7197], ["O", 0.6083, 0.1477, 0.6633], ["O", 0.846, 0.1654, 0.6183], ["O", 0.69, 0.3572, 0.9642], ["Sc", 0.8891, 0.9766, 0.8406], ["B", 0.7345, 0.8769, 0.9039], ["Sc", 0.944, 0.9809, 0.7185], ["B", 0.6641, 0.1012, 0.9503], ["N", 0.4211, 0.2766, 0.861], ["B", 0.9273, 0.4188, 0.7239], ["B", 0.5649, 0.3744, 0.6329], ["O", 0.794, 0.3544, 0.8867], ["O", 0.6598, 0.8358, 0.6179], ["B", 0.1013, 0.1775, 0.806], ["N", 0.4493, 0.8733, 0.8143], ["N", 0.8402, 0.3048, 0.82], ["O", 0.8301, 0.9779, 0.9239]]}, "structure_after_r2scan": {"lattice_angstrom": [[9.228, 5.328, 0.0], [-9.228, 5.328, 0.0], [0.0, 0.0, 47.028]], "sites_fractional": [["Si", 0.9975, 0.4993, 0.5838], ["Si", 0.1705, 0.8398, 0.5831], ["Si", 0.0021, 0.998, 0.5798], ["Si", 0.1661, 0.3317, 0.5832], ["Si", 0.3311, 0.6659, 0.5832], ["Si", 0.3277, 0.1633, 0.582], ["Si", 0.5051, 0.4982, 0.5862], ["Si", 0.6663, 0.833, 0.5831], ["Si", 0.4944, 0.9966, 0.5807], ["Si", 0.6645, 0.3323, 0.5814], ["Si", 0.8394, 0.6664, 0.5834], ["Si", 0.8364, 0.1655, 0.5831], ["C", 0.165, 0.6679, 0.5702], ["C", 0.3332, 0.002, 0.5675], ["C", 0.1657, 0.1681, 0.5682], ["C", 0.3366, 0.4993, 0.5713], ["C", 0.4996, 0.8315, 0.5693], ["C", 0.4974, 0.3314, 0.5701], ["C", 0.6687, 0.6663, 0.5713], ["C", 0.8333, 0.9986, 0.5696], ["C", 0.667, 0.1649, 0.5704], ["C", 0.8316, 0.4973, 0.569], ["C", 0.002, 0.8324, 0.5683], ["C", 0.0008, 0.3342, 0.5698], ["Si", 0.166, 0.6671, 0.5297], ["Si", 0.3328, 0.0002, 0.5285], ["Si", 0.1668, 0.1674, 0.5287], ["Si", 0.3345, 0.4997, 0.5302], ["Si", 0.4996, 0.8323, 0.5292], ["Si", 0.499, 0.3332, 0.5295], ["Si", 0.6667, 0.6662, 0.5301], ["Si", 0.8331, 0.9997, 0.5292], ["Si", 0.667, 0.1665, 0.5294], ["Si", 0.8333, 0.4997, 0.5292], ["Si", 0.0006, 0.8326, 0.5288], ["Si", 0.0003, 0.3338, 0.5296], ["C", 0.1667, 0.5, 0.5159], ["C", 0.3333, 0.8333, 0.5159], ["C", 0.1667, 1.0, 0.5159], ["C", 0.3333, 0.3333, 0.5159], ["C", 0.5, 0.6667, 0.5159], ["C", 0.5, 0.1667, 0.5159], ["C", 0.6667, 0.5, 0.5159], ["C", 0.8333, 0.8333, 0.5159], ["C", 0.6667, 1.0, 0.5159], ["C", 0.8333, 0.3333, 0.5159], ["C", 0.0, 0.6667, 0.5159], ["C", 0.0, 0.1667, 0.5159], ["Si", 0.1667, 0.5, 0.4756], ["Si", 0.3333, 0.8333, 0.4756], ["Si", 0.1667, 1.0, 0.4756], ["Si", 0.3333, 0.3333, 0.4756], ["Si", 0.5, 0.6667, 0.4756], ["Si", 0.5, 0.1667, 0.4756], ["Si", 0.6667, 0.5, 0.4756], ["Si", 0.8333, 0.8333, 0.4756], ["Si", 0.6667, 1.0, 0.4756], ["Si", 0.8333, 0.3333, 0.4756], ["Si", 0.0, 0.6667, 0.4756], ["Si", 0.0, 0.1667, 0.4756], ["C", 0.1667, 0.6667, 0.4622], ["C", 0.3333, 0.0, 0.4622], ["C", 0.1667, 0.1667, 0.4622], ["C", 0.3333, 0.5, 0.4622], ["C", 0.5, 0.8333, 0.4622], ["C", 0.5, 0.3333, 0.4622], ["C", 0.6667, 0.6667, 0.4622], ["C", 0.8333, 0.0, 0.4622], ["C", 0.6667, 0.1667, 0.4622], ["C", 0.8333, 0.5, 0.4622], ["C", 0.0, 0.8333, 0.4622], ["C", 0.0, 0.3333, 0.4622], ["Si", 0.1667, 0.6667, 0.4221], ["Si", 0.3333, 0.0, 0.4221], ["Si", 0.1667, 0.1667, 0.4221], ["Si", 0.3333, 0.5, 0.4221], ["Si", 0.5, 0.8333, 0.4221], ["Si", 0.5, 0.3333, 0.4221], ["Si", 0.6667, 0.6667, 0.4221], ["Si", 0.8333, 0.0, 0.4221], ["Si", 0.6667, 0.1667, 0.4221], ["Si", 0.8333, 0.5, 0.4221], ["Si", 0.0, 0.8333, 0.4221], ["Si", 0.0, 0.3333, 0.4221], ["C", 1.0, 0.5, 0.4088], ["C", 0.1667, 0.8333, 0.4088], ["C", 0.0, 0.0, 0.4088], ["C", 0.1667, 0.3333, 0.4088], ["C", 0.3333, 0.6667, 0.4088], ["C", 0.3333, 0.1667, 0.4088], ["C", 0.5, 0.5, 0.4088], ["C", 0.6667, 0.8333, 0.4088], ["C", 0.5, 1.0, 0.4088], ["C", 0.6667, 0.3333, 0.4088], ["C", 0.8333, 0.6667, 0.4088], ["C", 0.8333, 0.1667, 0.4088], ["Si", 1.0, 0.5, 0.3686], ["Si", 0.1667, 0.8333, 0.3686], ["Si", 0.0, 0.0, 0.3686], ["Si", 0.1667, 0.3333, 0.3686], ["Si", 0.3333, 0.6667, 0.3686], ["Si", 0.3333, 0.1667, 0.3686], ["Si", 0.5, 0.5, 0.3686], ["Si", 0.6667, 0.8333, 0.3686], ["Si", 0.5, 1.0, 0.3686], ["Si", 0.6667, 0.3333, 0.3686], ["Si", 0.8333, 0.6667, 0.3686], ["Si", 0.8333, 0.1667, 0.3686], ["C", 0.1667, 0.6667, 0.3552], ["C", 0.3333, 0.0, 0.3552], ["C", 0.1667, 0.1667, 0.3552], ["C", 0.3333, 0.5, 0.3552], ["C", 0.5, 0.8333, 0.3552], ["C", 0.5, 0.3333, 0.3552], ["C", 0.6667, 0.6667, 0.3552], ["C", 0.8333, 0.0, 0.3552], ["C", 0.6667, 0.1667, 0.3552], ["C", 0.8333, 0.5, 0.3552], ["C", 0.0, 0.8333, 0.3552], ["C", 0.0, 0.3333, 0.3552], ["H", 0.1667, 0.6667, 0.3324], ["H", 0.3333, 0.0, 0.3324], ["H", 0.1667, 0.1667, 0.3324], ["H", 0.3333, 0.5, 0.3324], ["H", 0.5, 0.8333, 0.3324], ["H", 0.5, 0.3333, 0.3324], ["H", 0.6667, 0.6667, 0.3324], ["H", 0.8333, 0.0, 0.3324], ["H", 0.6667, 0.1667, 0.3324], ["H", 0.8333, 0.5, 0.3324], ["H", 0.0, 0.8333, 0.3324], ["H", 0.0, 0.3333, 0.3324], ["Si", 0.9989, 0.4993, 0.0065], ["Si", 0.1614, 0.8365, 0.0005], ["Si", 0.9956, 0.0028, 0.0017], ["Si", 0.1648, 0.322, 0.9971], ["Si", 0.3338, 0.665, 0.9994], ["Si", 0.3415, 0.1704, 0.9987], ["Si", 0.5012, 0.5001, 0.9999], ["Si", 0.6727, 0.8345, 0.0007], ["Si", 0.5009, 0.9994, 0.9988], ["Si", 0.6682, 0.3381, 0.9969], ["Si", 0.8421, 0.6735, 0.0002], ["Si", 0.8229, 0.1617, 0.0002], ["C", 0.1672, 0.6681, 0.0126], ["C", 0.3337, 0.998, 0.0123], ["C", 0.1686, 0.1644, 0.0136], ["C", 0.3297, 0.4962, 0.0117], ["C", 0.501, 0.8312, 0.0123], ["C", 0.504, 0.3369, 0.0133], ["C", 0.669, 0.6662, 0.0131], ["C", 0.8305, 0.0021, 0.0151], ["C", 0.6629, 0.1691, 0.013], ["C", 0.8339, 0.5011, 0.0135], ["C", 0.0005, 0.8382, 0.0151], ["C", 0.9984, 0.3297, 0.011], ["Si", 0.1671, 0.6675, 0.054], ["Si", 0.3334, 0.0001, 0.0529], ["Si", 0.1678, 0.1664, 0.0532], ["Si", 0.3327, 0.4984, 0.0527], ["Si", 0.5007, 0.8329, 0.053], ["Si", 0.5009, 0.3336, 0.053], ["Si", 0.6671, 0.6665, 0.0533], ["Si", 0.8322, 0.0, 0.0542], ["Si", 0.6649, 0.1669, 0.053], ["Si", 0.8323, 0.4997, 0.054], ["Si", 0.0002, 0.8349, 0.0542], ["Si", 0.9997, 0.3319, 0.0536], ["C", 0.1667, 0.5, 0.0668], ["C", 0.3333, 0.8333, 0.0668], ["C", 0.1667, 1.0, 0.0668], ["C", 0.3333, 0.3333, 0.0668], ["C", 0.5, 0.6667, 0.0668], ["C", 0.5, 0.1667, 0.0668], ["C", 0.6667, 0.5, 0.0668], ["C", 0.8333, 0.8333, 0.0668], ["C", 0.6667, 1.0, 0.0668], ["C", 0.8333, 0.3333, 0.0668], ["C", 0.0, 0.6667, 0.0668], ["C", 0.0, 0.1667, 0.0668], ["Si", 0.1667, 0.5, 0.1071], ["Si", 0.3333, 0.8333, 0.1071], ["Si", 0.1667, 1.0, 0.1071], ["Si", 0.3333, 0.3333, 0.1071], ["Si", 0.5, 0.6667, 0.1071], ["Si", 0.5, 0.1667, 0.1071], ["Si", 0.6667, 0.5, 0.1071], ["Si", 0.8333, 0.8333, 0.1071], ["Si", 0.6667, 1.0, 0.1071], ["Si", 0.8333, 0.3333, 0.1071], ["Si", 0.0, 0.6667, 0.1071], ["Si", 0.0, 0.1667, 0.1071], ["C", 0.1667, 0.6667, 0.1205], ["C", 0.3333, 0.0, 0.1205], ["C", 0.1667, 0.1667, 0.1205], ["C", 0.3333, 0.5, 0.1205], ["C", 0.5, 0.8333, 0.1205], ["C", 0.5, 0.3333, 0.1205], ["C", 0.6667, 0.6667, 0.1205], ["C", 0.8333, 0.0, 0.1205], ["C", 0.6667, 0.1667, 0.1205], ["C", 0.8333, 0.5, 0.1205], ["C", 0.0, 0.8333, 0.1205], ["C", 0.0, 0.3333, 0.1205], ["Si", 0.1667, 0.6667, 0.1606], ["Si", 0.3333, 0.0, 0.1606], ["Si", 0.1667, 0.1667, 0.1606], ["Si", 0.3333, 0.5, 0.1606], ["Si", 0.5, 0.8333, 0.1606], ["Si", 0.5, 0.3333, 0.1606], ["Si", 0.6667, 0.6667, 0.1606], ["Si", 0.8333, 0.0, 0.1606], ["Si", 0.6667, 0.1667, 0.1606], ["Si", 0.8333, 0.5, 0.1606], ["Si", 0.0, 0.8333, 0.1606], ["Si", 0.0, 0.3333, 0.1606], ["C", 1.0, 0.5, 0.1739], ["C", 0.1667, 0.8333, 0.1739], ["C", 0.0, 0.0, 0.1739], ["C", 0.1667, 0.3333, 0.1739], ["C", 0.3333, 0.6667, 0.1739], ["C", 0.3333, 0.1667, 0.1739], ["C", 0.5, 0.5, 0.1739], ["C", 0.6667, 0.8333, 0.1739], ["C", 0.5, 1.0, 0.1739], ["C", 0.6667, 0.3333, 0.1739], ["C", 0.8333, 0.6667, 0.1739], ["C", 0.8333, 0.1667, 0.1739], ["Si", 1.0, 0.5, 0.2142], ["Si", 0.1667, 0.8333, 0.2142], ["Si", 0.0, 0.0, 0.2142], ["Si", 0.1667, 0.3333, 0.2142], ["Si", 0.3333, 0.6667, 0.2142], ["Si", 0.3333, 0.1667, 0.2142], ["Si", 0.5, 0.5, 0.2142], ["Si", 0.6667, 0.8333, 0.2142], ["Si", 0.5, 1.0, 0.2142], ["Si", 0.6667, 0.3333, 0.2142], ["Si", 0.8333, 0.6667, 0.2142], ["Si", 0.8333, 0.1667, 0.2142], ["C", 0.1667, 0.6667, 0.2276], ["C", 0.3333, 0.0, 0.2276], ["C", 0.1667, 0.1667, 0.2276], ["C", 0.3333, 0.5, 0.2276], ["C", 0.5, 0.8333, 0.2276], ["C", 0.5, 0.3333, 0.2276], ["C", 0.6667, 0.6667, 0.2276], ["C", 0.8333, 0.0, 0.2276], ["C", 0.6667, 0.1667, 0.2276], ["C", 0.8333, 0.5, 0.2276], ["C", 0.0, 0.8333, 0.2276], ["C", 0.0, 0.3333, 0.2276], ["H", 0.1667, 0.6667, 0.2503], ["H", 0.3333, 0.0, 0.2503], ["H", 0.1667, 0.1667, 0.2503], ["H", 0.3333, 0.5, 0.2503], ["H", 0.5, 0.8333, 0.2503], ["H", 0.5, 0.3333, 0.2503], ["H", 0.6667, 0.6667, 0.2503], ["H", 0.8333, 0.0, 0.2503], ["H", 0.6667, 0.1667, 0.2503], ["H", 0.8333, 0.5, 0.2503], ["H", 0.0, 0.8333, 0.2503], ["H", 0.0, 0.3333, 0.2503], ["B", 0.5595, 0.3084, 0.8449], ["B", 0.0018, 0.2705, 0.6952], ["O", 0.3463, 0.57, 0.922], ["O", 0.6813, 0.8778, 0.8192], ["Sc", 0.913, 0.2383, 0.7644], ["Sc", 0.3468, 0.3538, 0.9388], ["B", 0.3782, 0.5521, 0.8935], ["B", 0.2993, 0.0908, 0.9415], ["O", 0.3813, 0.5219, 0.6602], ["B", 0.9391, 0.685, 0.902], ["B", 0.8364, 0.7114, 0.8024], ["O", 0.6011, 0.0503, 0.8547], ["B", 0.5747, 0.8513, 0.7995], ["B", 0.9514, 0.6076, 0.6313], ["Sc", 0.0301, 0.1465, 0.6475], ["O", 0.0113, 0.3248, 0.6665], ["O", 0.5041, 0.5041, 0.9649], ["O", 0.1299, 0.0186, 0.6567], ["O", 0.6395, 0.6278, 0.6664], ["O", 0.3482, 0.0081, 0.927], ["N", 0.9671, 0.7542, 0.7452], ["B", 0.3373, 0.9192, 0.6312], ["B", 0.2471, 0.4963, 0.7621], ["B", 0.3676, 0.9165, 0.8182], ["B", 0.9289, 0.5521, 0.6811], ["O", 0.4649, 0.9795, 0.6151], ["O", 0.9969, 0.6604, 0.6607], ["O", 0.033, 0.158, 0.6938], ["B", 0.098, 0.1326, 0.9514], ["O", 0.1384, 0.0744, 0.8228], ["B", 0.4201, 0.944, 0.9382], ["N", 0.384, 0.5722, 0.7534], ["Sc", 0.7166, 0.5036, 0.751], ["N", 0.8617, 0.7318, 0.832], ["O", 0.6767, 0.1201, 0.922], ["N", 0.1951, 0.8819, 0.62], ["O", 0.1388, 0.8323, 0.9659], ["O", 0.7005, 0.8901, 0.8795], ["B", 0.4555, 0.3545, 0.8873], ["N", 0.1583, 0.2807, 0.9613], ["B", 0.5263, 0.9922, 0.6594], ["O", 0.6966, 0.082, 0.7736], ["O", 0.1229, 0.0041, 0.7567], ["O", 0.3612, 0.4098, 0.892], ["O", 0.5253, 0.3183, 0.6593], ["B", 0.0105, 0.8707, 0.7648], ["B", 0.834, 0.9351, 0.9515], ["O", 0.5373, 0.3704, 0.9113], ["O", 0.2987, 0.1461, 0.6167], ["Sc", 0.9289, 0.8235, 0.6508], ["O", 0.9096, 0.527, 0.8358], ["B", 0.4937, 0.6999, 0.7589], ["N", 0.5986, 0.8262, 0.769], ["Sc", 0.6913, 0.5779, 0.9393], ["O", 0.3172, 0.6618, 0.6174], ["B", 0.0062, 0.78, 0.951], ["O", 0.7953, 0.1481, 0.9656], ["O", 0.663, 0.7001, 0.9122], ["Sc", 0.5213, 0.8345, 0.8533], ["O", 0.5988, 0.9188, 0.6591], ["O", 0.3952, 0.0508, 0.8051], ["O", 0.7436, 0.5992, 0.7865], ["O", 0.1178, 0.4317, 0.7695], ["N", 0.9926, 0.1651, 0.8012], ["B", 0.1778, 0.0151, 0.6282], ["O", 0.3748, 0.9239, 0.6594], ["O", 0.3216, 0.6638, 0.9649], ["O", 0.8368, 0.9593, 0.6542], ["N", 0.9823, 0.57, 0.7102], ["B", 0.0988, 0.9607, 0.9092], ["O", 0.4067, 0.6408, 0.8723], ["N", 0.6584, 0.331, 0.826], ["O", 0.2574, 0.2695, 0.7913], ["B", 0.497, 0.2368, 0.7274], ["Sc", 0.771, 0.1233, 0.8805], ["N", 0.5227, 0.0039, 0.9622], ["Sc", 0.6336, 0.1236, 0.8135], ["O", 0.2876, 0.8787, 0.8423], ["B", 0.8176, 0.389, 0.8275], ["O", 0.9175, 0.1394, 0.8498], ["B", 0.5092, 0.5435, 0.6511], ["N", 0.8705, 0.6933, 0.9648], ["B", 0.9915, 0.6781, 0.727], ["B", 0.9041, 0.6447, 0.8474], ["O", 0.8462, 0.7841, 0.6926], ["B", 0.5394, 0.2183, 0.675], ["B", 0.7013, 0.9086, 0.6433], ["O", 0.8132, 0.4275, 0.6739], ["Sc", 0.7187, 0.3341, 0.9161], ["Sc", 0.8232, 0.3057, 0.6436], ["N", 0.8741, 0.669, 0.6189], ["O", 0.1195, 0.9929, 0.8813], ["O", 0.6653, 0.569, 0.7158], ["O", 0.5003, 0.2822, 0.7533], ["N", 0.3699, 0.1884, 0.9637], ["N", 0.5266, 0.4784, 0.6232], ["N", 0.1727, 0.0912, 0.9294], ["B", 0.9305, 0.2103, 0.8237], ["O", 0.6539, 0.3311, 0.6173], ["O", 0.3981, 0.818, 0.9246], ["B", 0.714, 0.9749, 0.7596], ["O", 0.157, 0.3257, 0.6185], ["Sc", 0.2042, 0.5027, 0.6431], ["O", 0.7047, 0.8469, 0.966], ["O", 0.8365, 0.4034, 0.7487], ["N", 0.9862, 0.4999, 0.621], ["O", 0.8367, 0.5564, 0.9147], ["B", 0.3594, 0.6882, 0.9369], ["B", 0.7093, 0.6558, 0.6928], ["N", 0.018, 0.8131, 0.9204], ["N", 0.4928, 0.1852, 0.7029], ["Sc", 0.3138, 0.1387, 0.7772], ["Sc", 0.2631, 0.0483, 0.852], ["O", 0.964, 0.691, 0.874], ["N", 0.9723, 0.0133, 0.9654], ["O", 0.0262, 0.9967, 0.6144], ["O", 0.9301, 0.8512, 0.7889], ["N", 0.8386, 0.0148, 0.7437], ["N", 0.9599, 0.317, 0.7191], ["O", 0.6057, 0.1436, 0.6622], ["O", 0.8445, 0.1648, 0.6181], ["O", 0.6935, 0.3674, 0.9629], ["Sc", 0.9033, 0.9522, 0.8289], ["B", 0.7243, 0.8395, 0.9044], ["Sc", 0.9547, 0.9749, 0.7183], ["B", 0.6663, 0.0902, 0.9502], ["N", 0.4472, 0.2715, 0.8627], ["B", 0.9235, 0.423, 0.7254], ["B", 0.5666, 0.3742, 0.6325], ["O", 0.8063, 0.3171, 0.8835], ["O", 0.6647, 0.8351, 0.6179], ["B", 0.1313, 0.1789, 0.8053], ["N", 0.4559, 0.8584, 0.8103], ["N", 0.8567, 0.2866, 0.8165], ["O", 0.8256, 0.9503, 0.9226]]}, "definitions": "The barrier for holes is the channel's valence edge less the insulator's, and that for electrons is the insulator's conduction edge less the channel's. By our own rule, the glass's valence edge passes over one filled level for every 20 anions, which in oxides usually puts it 0.2 to 0.7 eV under the highest, and with nitrogen can put it further. Its conduction edge passes over up to as many empty levels that are spread over fewer than ten atoms.", "run_times": ["r²SCAN and HSE06 on the channel's crystal (8 atoms): 8 s on 16 vCPUs (Intel Xeon).", "melt, quench and vibrations of the glass with PET-MAD, 6 runs (129 atoms): 2,625 to 3,085 s each on 4 vCPUs (AMD EPYC).", "r²SCAN relaxation of the glass in the DFT code, 6 runs (129 atoms): 164 to 560 s each on 16 vCPUs (AMD EPYC, Intel Xeon).", "levels of the glass in the DFT code, once with HSE06 and twice with dielectric-dependent PBE0, 6 runs (129 atoms): 253 to 499 s each on 16 vCPUs (AMD EPYC).", "melt and quench of the insulator on the channel with PET-MAD, 10 runs (303 atoms): 609 to 1,856 s each on 16 vCPUs (AMD EPYC, Intel Xeon).", "r²SCAN relaxation of the stack in the DFT code, 10 runs (399 atoms): 213 to 675 s each on 16 vCPUs (Intel Xeon)."]}